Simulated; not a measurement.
{"formula": "Sc4Pd15Bi", "space_group": "P4/mmm", "property": "electric field gradients and quadrupole couplings", "method": {"name": "r²SCAN", "program": "our DFT code", "known_error": "In our tests on 74 crystals, 83 quadrupole couplings of various elements lay typically 10% from the measured ones, and within 25% four times in five, though small ones can be far off."}, "notes": ["The gradients are for atoms at rest. Vzz is the tensor's principal value of largest size. A coupling is the size of eQVzz/h, for the isotope's tabulated quadrupole moment Q (Stone, IAEA, INDC(NDS)-0833, 2021, and for Bi arXiv:2503.19488). A site's number counts its element's sites in the structure's order. The gradients are calculated with harder PAW data than usual, which can change the gradients at elements other than Bi by about a tenth.", "Spin–orbit coupling is left out, which can move the gradients at and beside Bi. In our tests it moved some heavy elements' by next to nothing, and Bi's in Bi₂Se₃ by over half."], "caution": "Some of these results are doubtful; see the notes after them.", "structure": {"cell": {"a": 3.998, "c": 19.99}, "sites": [["Sc", "2g", 0, 0, 0.2057], ["Sc", "2g", 0, 0, 0.4016], ["Pd", "1c", 0.5, 0.5, 0], ["Pd", "2e", 0, 0.5, 0.5], ["Pd", "2h", 0.5, 0.5, 0.2025], ["Pd", "2h", 0.5, 0.5, 0.4012], ["Pd", "4i", 0, 0.5, 0.1052], ["Pd", "4i", 0, 0.5, 0.3023], ["Bi", "1a", 0, 0, 0]], "relaxed_in": "r²SCAN", "starting_structure": "a calculated one from the Alexandria database"}, "values": {"sites": {"Sc1": {"Vzz_1e21_V_per_m2": 0.17, "asymmetry": 0.0, "isotope": "45Sc", "quadrupole_coupling_size_MHz": 0.929, "highest_NQR_line_MHz": 0.199}, "Sc2": {"Vzz_1e21_V_per_m2": 0.02}, "Pd1": {"Vzz_1e21_V_per_m2": -9.11, "asymmetry": 0.0, "isotope": "105Pd", "quadrupole_coupling_size_MHz": 145, "highest_NQR_line_MHz": 43.6}, "Pd2": {"Vzz_1e21_V_per_m2": -8.64, "asymmetry": 0.04, "isotope": "105Pd", "quadrupole_coupling_size_MHz": 138, "highest_NQR_line_MHz": 41.3}, "Pd3": {"Vzz_1e21_V_per_m2": -8.23, "asymmetry": 0.0, "isotope": "105Pd", "quadrupole_coupling_size_MHz": 131, "highest_NQR_line_MHz": 39.4}, "Pd4": {"Vzz_1e21_V_per_m2": -8.27, "asymmetry": 0.0, "isotope": "105Pd", "quadrupole_coupling_size_MHz": 132, "highest_NQR_line_MHz": 39.6}, "Pd5": {"Vzz_1e21_V_per_m2": -8.9, "asymmetry": 0.02, "isotope": "105Pd", "quadrupole_coupling_size_MHz": 142, "highest_NQR_line_MHz": 42.6}, "Pd6": {"Vzz_1e21_V_per_m2": -8.7, "asymmetry": 0.14, "isotope": "105Pd", "quadrupole_coupling_size_MHz": 139, "highest_NQR_line_MHz": 41.5}, "Bi": {"Vzz_1e21_V_per_m2": 9.94, "asymmetry": 0.0, "Vzz_axis": "along c", "isotope": "209Bi", "quadrupole_coupling_size_MHz": 101, "highest_NQR_line_MHz": 16.9}}}, "ground_state": {"method": "r²SCAN", "program": "our DFT code", "energy_above_hull_meV_per_atom": 1, "magnetic_order": "none"}, "notes_on_the_results": {"notes": ["By Löwdin's projections, Bi's p orbital along the axis of Vzz holds 0.99 electrons, and the two across it 1.01 each on average. These counts move charge from anions to cations, so they compare only between sites with like neighbours, and to about 0.03 electron. In our tests an imbalance of under 0.2 electron followed the gradient poorly.", "The gradient at Pd1, Pd2, Pd3, Pd4, Pd5 and Pd6 is what is left of large parts that cancel. In our repeats of gradients over 0.3 × 10²¹ V/m² that passed our other checks, our DFT code's and VASP's sizes differed by over a quarter at 3 of 36 sites of Pd and 12 of 55 of Pt.", "At Sc1, Sc2, Pd1, Pd2, Pd3, Pd4, Pd5 and Pd6, a coarser mesh of k-points may change the gradient by up to a quarter, or by 0.04 × 10²¹ V/m² where it is small.", "At Sc2 the asymmetry comes out as 0.00, and 45Sc's coupling and highest NQR line as 0.116 and 0.025 MHz. Only Vzz is given as a value, and it shows only that the gradient is near zero, since in a metal so small a one may be mostly the k-mesh's noise."]}, "run_times": {"this_property": ["Our DFT code, r²SCAN single point with electric field gradients, 2 runs (20 atoms, 800 eV cutoff): 77 s (324 k-points) and 95 s (576 k-points) on 16 vCPUs (Intel Xeon).", "Our DFT code, r²SCAN single point (20 atoms, 676 k-points): 61 s on 16 vCPUs (Intel Xeon).", "Together these used 62 vCPU-minutes."]}}